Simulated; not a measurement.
{"formula": "CaSc2HfS6", "space_group": "R3", "property": "large polarons", "method": {"name": "r²SCAN, by Fröhlich's model and Feynman's solution of it, from the band masses, the Born charges and the vibrations at Γ", "program": "dft", "known_error": "In our tests on six simple semiconductors and halides, the electrons' coupling lay within 20% of the value that follows from measurements in five (listed by Devreese, arXiv:cond-mat/0004497) and was half of it in CuCl (whose measured phonon we took from memory), and holes, edges of d or f bands and compounds of Pb, Bi or Po weren't tested."}, "notes": ["Spin–orbit coupling is left out. Where an edge is made of the levels of Hf, other than s levels, it can change that carrier's mass severalfold, and the other values change with the mass.", "Masses are in electron masses, at the polar phonons' energy from each band edge, and α is the Fröhlich coupling. The model leaves out short-range forces, which can trap a carrier whatever its α.", "Here k is in the reciprocal vectors of the cell that is given.", "The remaining notes are on the crystal's structure and ground state.", "The gap in r²SCAN is typically 20 to 30% too narrow, by our tests."], "values": {"electron_frohlich_coupling": null, "electron_polaron_binding_meV": null, "electron_polaron_mass_m_e": null, "hole_frohlich_coupling": 1.39, "hole_polaron_binding_meV": 62, "hole_polaron_mass_m_e": 0.93, "mean_longitudinal_polar_phonon_meV": 44}, "structure": {"cell": {"a": 6.575, "c": 17.836}, "sites": [["Ca", "3a", 0, 0, 0], ["Sc", "3a", 0, 0, 0.1994], ["Sc", "3a", 0, 0, 0.7048], ["Hf", "3a", 0, 0, 0.5121], ["S", "9b", 0.0023, 0.3217, 0.1106], ["S", "9b", 0.0606, 0.7066, 0.2738]], "relaxed_in": "r²SCAN", "starting_structure": "a calculated one from the Alexandria database"}, "ground_state": {"method": "r²SCAN", "program": "dft", "energy_above_hull_meV_per_atom": 53, "magnetic_order": "none"}, "notes_on_the_results": {"notes": ["ε∞ is 6.80 and ε₀ is 19.7, and 1/ε∞ − 1/ε₀, as a mean over directions, is 0.0963. The longitudinal polar modes that screen most lie between 32 and 48 meV.", "Electrons, at Γ: the conductivity mass is 2.2, and α uses ⟨√m⟩² = 4.4. Summed over the polar modes, α is 3.57, and with a mean phonon of 44 meV the length √(ħ/2mω) is 4.4 Å. The polaron is bound by 166 meV, and its mass is 17. With the band's anisotropy, the coupling adds to the polaron's mass, to first order, as α = 7.78 would in a round band. By direction and band, the masses run from about 0.48 to 67 or more, so one mass stands for them only roughly. The polaron's mass is unsure, since at so strong a coupling it rises steeply with any error in α, and the carrier may trap itself. Many carriers would lie further from the edge than the band was followed, so the conductivity mass and the polaron's mass are rough. None of these numbers for the electrons counts as a value, since in r²SCAN another valley at a point near k = (0.34, −0.16, 0.04), or a flat stretch of the band, lies within 0.05 eV of their edge, and the model leaves that out.", "Holes, at Γ: the conductivity mass is 0.69, and α uses ⟨√m⟩² = 0.67. Summed over the polar modes, α is 1.39, and with a mean phonon of 44 meV the length √(ħ/2mω) is 11.4 Å. The polaron is bound by 62.5 meV, and its mass is 0.93. With the band's anisotropy, the coupling adds to the polaron's mass, to first order, as α = 1.62 would in a round band. By direction and band, the masses run from about 0.24 to 1.0 or more, so one mass stands for them only roughly.", "Each band within 0.12 eV of an edge is calculated out to 0.4 Å⁻¹ from it, and interpolated smoothly between the calculated directions. The conductivity mass is from the carriers' mean squared speed in those bands, by Boltzmann's weights. Their kT is set to two fifths of the phonons' energy, so that a parabolic band's current would be carried at that energy.", "For the coupling and the range of masses, a band is taken as a parabola in each direction, which understates α and the polaron's mass where it flattens further out. Where it doesn't reach the phonons' energy, the parabola is fitted where it comes nearest to that, and is rough. In the coupling, a split-off band counts by its Boltzmann factor at 300 K, or is left out if it's over 0.04 eV away and flat in some direction. A polaron's mass is the conductivity mass times the factor that Feynman's whole solution gives for the ellipsoid that best fits its band."]}, "run_times": {"this_property": ["r²SCAN DFPT Γ-point phonons, permittivity and Born charges with their ground state (10 atoms, 4×4×4 k-mesh, further k-points of its own for the field's response): 42 s on 16 vCPUs (Intel Xeon).", "r²SCAN single point with band energies, 5 runs (10 atoms, 50 k-points): from 14 s (bands at 15 k-points) to 38 s (bands at 77 k-points) on 4 vCPUs (Intel Xeon), summing to 99 s.", "Together these used 18 vCPU-minutes."]}}